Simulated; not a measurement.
{"property": "core-level binding energies and their shifts (XPS)", "surface": "bare amorphous InGaZnO₄", "species": "PH3 (phosphine), adsorbed whole. Its P is bonded to 1 Zn of the surface.", "structure_from": "r²SCAN+rVV10 in our DFT code relaxed it, after a search with a learned potential. It's the lowest structure found in which the adsorbate stays whole, and its reactions, which may lead lower, weren't searched for. In that functional it lies at -1.18 eV from the clean slab and the free adsorbate.", "series": ["Core levels after adsorption of the hydrides of Si, P, S and Cl on bare amorphous InGaZnO₄, changing the element", "Core levels after adsorption of the hydrides of group 15 on bare amorphous InGaZnO₄, changing the element"], "slab": "The slab was cut from a glass that the learned potential PET-MAD-S 1.6 quenched from the melt, and that r²SCAN+rVV10 relaxed to zero stress. Its lower part is held, and carries three split water molecules. That potential placed the water, and annealed the slab, and r²SCAN+rVV10 then chose among several forms. Here its cell has 51 O, 12 Zn, 12 In, 12 Ga, 9 H and P in all, on 1.16 nm², which makes 0.86 of the added species per nm². This is one patch of 1.2 nm² of one glass, whose sites differ from each other and from other patches'.", "definition": "A binding energy is the energy that takes one electron out of that atom's core shell, with the other electrons relaxed and the nuclei held, as in the main line of an X-ray photoelectron spectrum (XPS). It counts from the clean face's vacuum level, with the substrate's own lines held where they are on the clean face, as spectra are aligned in practice. A measured spectrum counts from the sample's Fermi level, and so lies several eV lower, so it's the distances between the lines here, the substrate's included, that compare with one. A shift is this line less the other, so that a positive one is a higher binding energy. Its initial-state part is the change in the depth of the shell's Kohn–Sham level without a hole, and its final-state part is the rest, which is negative where the hole is better screened. Satellites, multiplets and vibrations are left out.", "method": "Plane-wave PAW DFT in VASP 6.6.1, in r²SCAN, HSE06 and PBEsol, all on that one structure, with a cutoff of 450 eV, real-space projectors, Gaussian smearing of 0.05 eV, the Γ point, and the Coulomb kernel cut off across the vacuum. The PAW files are O, Zn, In_d, Ga_d, H and P_GW. Each energy is the difference of two self-consistent total energies, with and without the hole (ΔSCF). The hole is spherical and has no spin, and the rest of the core is frozen. The runs have no spin. The electron leaves the slab. Our own classical correction turns the thin slab, with a hole in every cell, into a thick solid with one hole. It treats the hole as a charge in a layered dielectric (after Komsa and Pasquarello, Phys. Rev. Lett. 110, 095505, 2013), whose permittivity is the slab's own answer to a field in r²SCAN. With a hole the bands' fillings are held, with few or no empty bands, so VASP's warnings of too few bands and of their order are expected. The energy is minimised until a step gains under 3 meV, or for at most 16 steps (twice, if those still gain over 30), in PBEsol from the ground state's orbitals, and then in each other functional from the last one's. That aims at the state which grows out of the ground state, though where the hole pulls an empty level down, electrons can drift into it. Charges are Bader's, from critic2, and count the hole's own. They're only a rough guide to a shift, since a hole makes its atom's basin swell, and the border between two atoms of one element moves easily. So a species' gain of Bader electrons overstates what the hole draws from the slab, most of all where its atom is bonded to the surface. A bond here is a distance within about 0.4 Å of the sum of two covalent radii.", "scale": "The calculation gives only differences, so each functional is made to match one measured line of each element, which no shift depends on: P 2p3/2 at 137.04 eV in PH3 gas (our estimate from the 136.87 eV of Perry et al., 1974, on a later calibration); Zn 2p3/2 at 1021.8 eV from the Fermi level in zinc (as given by the X-Ray Data Booklet), with HSE06 made to match r²SCAN on ZnMe2 gas instead; Ga 2p3/2 at 1116.4 eV from the Fermi level in gallium (as given by the X-Ray Data Booklet), with HSE06 made to match r²SCAN on GaMe3 gas instead; In 3d5/2 at 443.9 eV from the Fermi level in indium (as given by the X-Ray Data Booklet), with HSE06 made to match r²SCAN on InMe3 gas instead; O 1s at 539.9 eV in H2O gas (as given by Ozaki et al., 2016). ", "known_errors": "Our lab check was on OH, water and small molecules on oxides, half of them on TiO₂. r²SCAN missed 14 measured shifts between two lines of one element in one sample by 0.30 eV on average, or 11% of their mean size (HSE06 by 0.31 eV and PBEsol by 0.29 eV), and by 1.1 at most, and had the right sign in 14 of the 14 of 0.2 eV or more. It missed 4 distances between lines of unlike elements by 0.34 eV on average, or 0.16% (HSE06 by 0.26 eV and PBEsol by 0.53 eV), and by 0.5 at most. That met our own marks. It had no case like this one, with such a species on this sort of substrate, so these values' errors may be larger. The scale of Zn, Ga and In is set in a metallic crystal, and carries over to other materials less well. On such scales r²SCAN's binding energies of gases were off from measurements by -0.1 to +0.1 eV for Sn, -1.2 to -0.3 eV for Ti, -1.1 to -0.3 eV for Cr, +0.3 to +0.4 eV for Fe and +0.2 to +0.9 eV for Co (at most 0.3%), and no other element was tested. A distance between such a line and another element's has that error too, and shifts between like compounds should be surer. On the molecules by which we chose the PAW files, r²SCAN's shifts differed on average from those of all-electron PySCF, whose whole core relaxes, by 0.25 eV for P (7%; 6 molecules; 0.10 eV in the final-state part alone), 0.14 eV for Zn (6%; 3 molecules; 0.29 eV in the final-state part alone), 0.04 eV for Ga (2%; 4 molecules; 0.29 eV in the final-state part alone), 0.04 eV for In (2%; 3 molecules; 0.08 eV in the final-state part alone) and 0.03 eV for O (2%; 8 molecules; 0.05 eV in the final-state part alone). In tests on a few insulators and semiconductors, a line moved by 0.03 eV on average and 0.16 at most with the holes twice as far apart, at the same coverage (21 holes, in PBEsol); by 0.03 eV on average and 0.10 at most with a thicker slab (9 holes, in PBEsol); by 0.01 eV on average and 0.08 at most with a finer k-mesh (15 holes, in PBEsol); by 0.03 eV on average and 0.13 at most with a cutoff of 600 eV and exact projectors (9 holes, in r²SCAN). Between our thin slabs of one compound, the distance of the substrate's own lines from each other varies by up to about 0.4 eV (0.7 in SrTiO₃). No shift of a surface species from a free molecule was checked against measurements, and such a one also has the error of the face's vacuum level. The lines are for this coverage, and include the field of the species in the other cells. In three PBEsol tests outside metals, a quarter of the coverage moved a line by 0.14 to 0.37 eV, or 14 to 27% of the species' change to the vacuum level. A line also depends on its structure: bonds 0.02 Å shorter moved one molecule's Hf 4f by 0.22 eV.", "substrate": {"about": "Its own lines are of a hole on one atom near the clean slab's middle, which is only 5 Å under its outermost atoms, moved by their initial-state shifts to the mean of that element's atoms there.", "binding_energy_eV": {"In 3d5/2": {"r²SCAN": 450.38, "HSE06": 450.5, "PBEsol": 450.19}, "Ga 2p3/2": {"r²SCAN": 1123.01, "HSE06": 1123.15, "PBEsol": 1122.76}, "Zn 2p3/2": {"r²SCAN": 1027.16, "HSE06": 1027.3, "PBEsol": 1027.0}, "O 1s": {"r²SCAN": 536.04, "HSE06": 536.05, "PBEsol": 536.09}}, "standard_deviation_of_those_atoms'_levels_in_r²SCAN_eV": {"In": 0.25, "Ga": 0.2, "Zn": 0.23, "O": 0.27}, "electronic_permittivity_in_the_slab's_middle_in_r²SCAN": 4.2, "change_of_the_vacuum_level_from_the_clean_face's_in_r²SCAN_eV": -0.93}, "lines": [{"line": "P 2p3/2", "atom": "P1", "which_is": "P in PH3, bonded to 3 H, and to Zn of the surface", "atoms_like_it_with_itself": 1, "bond_lengths_ang": {"H": [1.4, 1.4, 1.41], "surface Zn": [2.38]}, "height_over_the_clean_face's_outermost_heavy_atom_ang": 0.7, "binding_energy_eV": {"r²SCAN": 137.95, "HSE06": 138.05, "PBEsol": 137.78}, "shifts": [{"from": "free PH3's P bonded to 3 H", "eV": {"r²SCAN": 0.91, "HSE06": 1.01, "PBEsol": 0.74}, "initial-state_part_in_r²SCAN_eV": 2.57, "final-state_part_in_r²SCAN_eV": -1.66}], "in_r²SCAN": {"bader_charge_without_and_with_the_hole_e": [1.53, 0.28], "species'_gain_of_bader_electrons_with_the_hole": 0.29, "correction_for_the_hole's_images_already_included_eV": 2.92}}, {"line": "Zn 2p3/2", "atom": "Zn2", "which_is": "surface Zn bonded to 3 O, and to P of the species", "atoms_like_it_with_itself": 1, "bond_lengths_ang": {"O": [1.9, 1.96, 2.04], "species P": [2.38]}, "height_over_the_clean_face's_outermost_heavy_atom_ang": -1.6, "binding_energy_eV": {"r²SCAN": 1027.71, "HSE06": 1027.84, "PBEsol": 1027.59}, "shifts": [{"from": "the substrate's own line", "eV": {"r²SCAN": 0.56, "HSE06": 0.54, "PBEsol": 0.6}, "initial-state_part_in_r²SCAN_eV": 0.75, "final-state_part_in_r²SCAN_eV": -0.19}], "in_r²SCAN": {"bader_charge_without_and_with_the_hole_e": [1.18, 1.75], "correction_for_the_hole's_images_already_included_eV": 2.61}}], "agreement_of_the_functionals": {"shifts_whose_sign_they_agree_on": 2, "shifts_whose_sign_they_disagree_on": 0, "their_mean_span": "0.16 eV, or 22% of the shifts' mean size"}, "clean_face's_top_atoms'_binding_energies_in_r²SCAN_eV": ["Zn bonded to 3 O, 3.0 Å deep: 1027.48", "Zn bonded to 3 O, 1.9 Å deep: 1028.13"], "structure": {"about": "In Å, with z along the outward normal. The atoms with lines are numbered, and the rest of the species and the slab's nearest atoms follow.", "cell_ang": [[10.829, 0.0, 0.0], [0.318, 10.751, 0.0], [0.0, 0.0, 23.0]], "atoms": ["P1 0.00 0.00 0.00", "Zn2 0.00 0.69 -2.28", "H 0.71 0.83 0.89", "H -1.25 -0.04 0.64", "H 0.52 -1.25 0.37", "O 0.32 2.52 -2.69", "O -1.85 0.47 -2.90", "O 1.31 -0.58 -3.21", "O -1.83 -2.18 -1.06", "O 1.09 -3.31 -1.56", "Ga -2.29 -1.26 -2.58", "Ga 0.83 -0.90 -4.98", "In 1.59 2.59 -4.42", "Zn 2.28 -2.12 -2.31", "Ga -0.75 -3.35 -1.97", "O 0.93 0.88 -5.55", "Zn 3.33 0.23 -3.07", "Ga -0.77 3.97 -3.02", "O -1.02 -2.39 -3.53", "O 3.13 2.08 -3.03", "In -2.62 1.77 -4.40"]}, "run_times": ["the ground state of a slab in VASP, in PBEsol and then r²SCAN and then HSE06, with its answer to a field (97 atoms): 1,676 s on 16 vCPUs (AMD EPYC).", "a core hole of a slab in VASP, in PBEsol and then r²SCAN and then HSE06, 2 runs (97 atoms): 786 to 1,039 s each on 16 vCPUs (AMD EPYC)."]}